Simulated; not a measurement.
{"formula": "ScPdZn", "space_group": "P-62m", "property": "plasma frequency and Fermi velocity", "method": {"name": "r²SCAN", "program": "The DFT code and BoltzTraP2 26.3.1", "known_error": "In our tests on 28 metals, its plasma frequencies missed the measured ones by 13% in the median and were mostly too high, most of all in the magnets Fe and FeSn, at 1.7 and 2.6 times the measured."}, "notes": ["BoltzTraP2 interpolated the bands from 1890 irreducible k-points. The sums over the Fermi surface are at 300 K, without spin–orbit coupling. The plasma frequency is Drude's, unscreened. All electrons are taken to have one mean free path λ, which isn't calculated. Correlations that make electrons heavier are left out."], "values": {"plasma_frequency_eV": 3.52, "rms_fermi_velocity_1e5_m_per_s": 3.2, "resistivity_times_mean_free_path_1e-16_ohm_m2": 14.0, "lowest_plasma_frequency_eV": 3.21, "highest_plasma_frequency_eV": 4.06, "resistivity_times_mean_free_path_along_best_axis_1e-16_ohm_m2": 12.0, "resistivity_times_mean_free_path_along_worst_axis_1e-16_ohm_m2": 15.4}, "structure": {"cell": {"a": 7.182, "c": 3.451}, "sites": [["Sc", "3f", 0.3978, 0, 0], ["Pd", "1a", 0, 0, 0], ["Pd", "2d", "1/3", "2/3", 0.5], ["Zn", "3g", 0.7316, 0, 0.5]], "relaxed_in": "r²SCAN", "starting_structure": "a calculated one from the Alexandria database"}, "ground_state": {"method": "r²SCAN", "program": "dft", "energy_above_hull_meV_per_atom": 30, "magnetic_order": "none"}, "notes_on_the_results": {"notes": ["The plasma frequency is 3.21 eV in the ab plane and 4.06 along c, with a root mean square of 3.52. On their own k-mesh, these sums have 0.79 states per eV and atom at the Fermi level.", "The resistivity times λ is 15.4 × 10⁻¹⁶ Ω m² in the ab plane and 12.0 along c, with a harmonic mean of 14.0.", "The remaining notes are on the crystal's structure and ground state.", "The crystal lies 30 meV per atom above another structure of this formula, one from the Materials Project in space group Cmcm."]}, "run_times": {"this_property": ["r²SCAN single point with band energies, 2 runs (9 atoms, 432 k-points): 34 s (bands at 120 k-points) and 52 s (bands at 64 k-points) on 4 vCPUs (Intel Xeon).", "r²SCAN single point with band energies, 8 runs (9 atoms, 432 k-points): from 11 s (bands at 320 k-points) to 56 s (bands at 945 k-points) on 16 vCPUs, summing to 4.0 min.", "BoltzTraP2, band interpolation and Boltzmann transport, 5 runs (9 atoms, 7 bands): from 5 s (64 irreducible k-points) to 30 s (1,890 irreducible k-points) on 4 vCPUs (Intel Xeon), summing to 58 s.", "Together these used 74 vCPU-minutes."]}}